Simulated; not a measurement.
{"formula": "ThRu2P2", "space_group": "Pnma", "property": "electric field gradients and quadrupole couplings", "method": {"name": "r²SCAN", "program": "dft", "known_error": "In our tests on 74 crystals, 83 quadrupole couplings of various elements lay typically 10% from the measured ones, and within 25% four times in five, though small ones can be far off."}, "notes": ["The gradients are for atoms at rest. Vzz is the tensor's principal value of largest size. A coupling is the size of eQVzz/h, for the isotope's tabulated quadrupole moment Q (Stone, IAEA, INDC(NDS)-0833, 2021). A site's number counts its element's sites in the structure's order.", "Spin–orbit coupling is left out, which can move the gradients at and beside Th. In our tests it moved some heavy elements' by next to nothing, and Bi's in Bi₂Se₃ by over half.", "We haven't compared a gradient at Th with measurement, so the known error doesn't cover it."], "caution": "The crystal's structure or ground state is in some doubt; see the notes after the results.", "structure": {"cell": {"a": 7.553, "b": 4.154, "c": 10.477}, "sites": [["Th", "4c", 0.2343, 0.25, 0.1689], ["Ru", "4c", 0.1108, 0.25, 0.4506], ["Ru", "4c", 0.1317, 0.25, 0.8687], ["P", "4c", 0.4044, 0.25, 0.4696], ["P", "4c", 0.4695, 0.25, 0.8412]], "relaxed_in": "r²SCAN", "starting_structure": "a calculated one from the Materials Project"}, "values": {"sites": {"Th": {"Vzz_1e21_V_per_m2": -15.2, "asymmetry": 0.31, "isotope": "229Th", "quadrupole_coupling_size_MHz": 1146, "highest_NQR_line_MHz": 338}, "Ru1": {"Vzz_1e21_V_per_m2": -6.49, "asymmetry": 0.09, "Vzz_axis": "at 57° to its shortest bond (to P)", "isotope": "101Ru", "quadrupole_coupling_size_MHz": 72.2, "highest_NQR_line_MHz": 21.6}, "Ru2": {"Vzz_1e21_V_per_m2": -8.11, "asymmetry": 0.51, "Vzz_axis": "along c", "isotope": "101Ru", "quadrupole_coupling_size_MHz": 90.2, "highest_NQR_line_MHz": 25.9}, "P1": {"Vzz_1e21_V_per_m2": 3.35, "asymmetry": 0.63}, "P2": {"Vzz_1e21_V_per_m2": 0.81, "asymmetry": 0.35}}}, "ground_state": {"method": "r²SCAN", "program": "dft", "energy_above_hull_meV_per_atom": 0, "magnetic_order": "none"}, "notes_on_the_results": {"notes": ["By Löwdin's projections, Ru1's d orbitals hold 7.43 electrons, and dxy + dx²−y² − (dxz + dyz)/2 − dz² is −0.11, with z along the axis of Vzz; Ru2's d orbitals hold 7.43 electrons, and dxy + dx²−y² − (dxz + dyz)/2 − dz² is −0.17, with z along the axis of Vzz. These counts move charge from anions to cations, so they compare only between sites with like neighbours, and to about 0.03 electron. A positive imbalance makes Vzz more positive, but uneven p orbitals, which aren't counted, often outweigh it.", "The remaining notes are on the crystal's structure and ground state.", "Learned potentials relaxed some other structures of this formula and put them higher, and DFT didn't calculate them, so one may still be lower.", "In r²SCAN, a gap as narrow as this crystal's is often half the real one, or less."]}, "run_times": {"this_property": ["r²SCAN single point with electric field gradients (20 atoms, 120 k-points): 30 s on 4 vCPUs (AMD EPYC).", "r²SCAN single point (20 atoms, 120 k-points): 39 s on 4 vCPUs (AMD EPYC).", "Together these used 4.6 vCPU-minutes."]}}